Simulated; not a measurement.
{"material": "amorphous SiO₂/largely crystalline HfO₂ with an oxide layer of La, at 10.9×10¹⁴ cations/cm²", "family": "thinner and thicker dipole layers between amorphous silica and largely crystalline hafnia", "design": {"dopant": "La", "codopant": null, "share": 50, "cations": 12}, "added_cations_1e14_per_cm2": {"La": 10.88}, "method": "Learned potentials made this structure. NEP89 quenched the two films, and PET-MAD relaxed them, and then, with every mass set to 25 u, melted the middle of the stack at 5000 K, held it at 3200 K for 4.5 ps, cooled it to 1400 K in 9 ps and then to 100 K, and relaxed it. r²SCAN at 500 eV (PAW, Γ point, dipole correction) then relaxed it for up to 12 steps, towards 0.12 eV/Å. Atoms tagged 0 stayed where the potentials put them, and those tagged 2 moved as one body. The undoped stacks' and crystalline oxides' values were calculated beforehand in the DFT code, with the same PAW files. A threshold shift is the vacuum step of a blank, which is the same stack with a layer of HfO₂, less this stack's. The blank's layer has as many cations as this one. What HSE06 adds to the blank is taken from a blank with eight. No cell was tested for whether bonds still join the silica to the hafnia.", "check_against_measurements": "At this dose the method failed its check. With La, Al and Y, mean shifts from the blank were 0.37 V off, where predicting no shift gives 0.29, though the three came out in the measured order. From the stack with no layer, which wasn't the check's zero, they were 0.20 V off. The measured values were interpolated or scaled from other doses, and the other elements and quantities are unchecked at this one. Measured with La alone, in other stacks: −55 mV for each 10¹⁴/cm² (Suarez-Segovia et al., IEEE Electron Device Letters), and −0.35 V from a cap of unknown dose (Sato et al., VLSI Symposium 2008).", "limits": "There is no silicon channel, gate metal or fixed charge, and the layer was put at the interface by hand. The potentials have no explicit long-range electrostatics. PET-MAD's energies favour large dipoles more than r²SCAN's do, so it probably exaggerates differences between layers. The slab's free faces can set its gap. The melt's height is fixed by an assumed volume for each oxide, which the added thickness mostly repeats.", "note": "This is one small glass. Its step scatters from glass to glass by 0.6 to 1.2 V, depending on the layer, so only the mean of many is a prediction. A state's shares are as the DFT code divides it among the atoms, and another division would give other shares.", "zero_of_the_shifts": "The blank only adds HfO₂ to HfO₂, which should shift nothing, yet its vacuum step lies 0.41 ± 0.05 V from that of the stack with no layer, for an unknown cause. So the zero of these shifts is unsure by about that much, and those from the blank were mostly more negative than the measured ones.", "threshold_shift_of_all_cells_V": {"mean": -0.911, "standard_error": 0.063, "cells": 128, "mean_from_the_stack_with_no_layer": -0.501}, "r2SCAN": {"vacuum_step_hafnia_less_silica_eV": -1.277, "slab_gap_eV": 3.952, "highest_filled_state_shares": {"Si": 0.0, "O": 0.91, "Hf": 0.02, "La": 0.07}, "lowest_empty_state_shares": {"Si": 0.0, "O": 0.41, "Hf": 0.42, "La": 0.17}, "threshold_shift_V": -0.038, "largest_force_left_eV_per_angstrom": 0.1, "dopants": {"La": {"effective_coordination_number": 5.65, "oxygen_bond_angstrom": 2.444, "share_of_its_oxygens_on_Si": 0.41, "share_of_its_oxygens_on_Hf": 0.56}}, "Si_O_Si_bridges": 41, "oxygens_on_one_Si": 14, "O_O_bonds": 0}, "structure_from_the_learned_potentials": {"cell_angstrom": [10.5, 10.5, 31.0], "elements": "Si Si Si Si O Si O O O O O O O O Si O Si O O O O Si Si O Si O Si Si O Si O Si O O Si O O Si Si O Si O O O Si O Si O O O O O O O O Si O O O Si O O O O O O Si O O O Si O O O O Hf Hf Hf O O Hf O Hf O Hf O O Hf O O Hf Hf O O Hf Hf O O Hf Hf O O O O Hf O O Hf O Hf O O Hf O O O O O O O Hf O O O O Hf Hf O O O O O Hf Hf O O O O O O O O Hf Hf O O La La La La O O O O La La O La La O O O O O O O O La O La O O La La", "tags": "101101010100101010011001100100000010100100011100110111110010110101011110122222222111122111122121111111221112212121212212111211212211122212122222111111111111111111111111111111", "positions_angstrom": [[6.78, 0.434, 12.66], [0.029, 0.477, 6.216], [0.802, 1.789, 12.087], [3.021, 1.285, 9.983], [0.359, 4.674, 5.576], [8.496, 1.516, 10.496], [9.82, 3.483, 7.598], [5.21, 0.169, 13.001], [0.684, 6.24, 7.786], [7.434, 1.151, 13.951], [0.181, 1.954, 5.564], [3.672, 9.9, 7.868], [2.875, 4.657, 10.098], [10.15, 7.222, 5.587], [4.198, 3.984, 9.474], [7.643, 7.976, 5.665], [10.363, 5.983, 9.152], [6.54, 6.491, 7.463], [8.519, 3.264, 5.296], [3.921, 10.366, 10.225], [1.264, 8.647, 12.065], [5.299, 6.483, 8.475], [2.772, 0.63, 7.266], [1.583, 5.854, 12.119], [7.34, 8.276, 13.401], [7.267, 3.893, 7.518], [9.726, 9.904, 8.736], [9.951, 3.598, 16.235], [4.418, 3.445, 7.967], [9.18, 8.419, 6.092], [9.658, 9.838, 5.416], [4.358, 3.107, 6.396], [4.987, 6.878, 5.385], [2.139, 1.494, 8.494], [1.574, 4.65, 11.096], [1.559, 10.446, 6.424], [7.305, 9.048, 14.878], [0.732, 6.16, 6.156], [6.57, 6.749, 5.875], [5.085, 7.985, 9.165], [3.713, 6.039, 6.047], [9.44, 8.628, 7.711], [3.912, 6.239, 7.651], [4.094, 2.495, 10.222], [3.842, 9.043, 9.227], [0.901, 3.796, 15.593], [8.556, 4.02, 8.473], [9.779, 0.637, 7.66], [1.338, 3.321, 11.992], [10.347, 8.733, 15.448], [2.232, 6.563, 5.654], [8.494, 7.166, 13.591], [5.319, 5.221, 9.551], [5.819, 7.639, 13.248], [8.352, 2.921, 9.665], [1.1, 8.408, 10.484], [7.074, 5.351, 5.225], [8.817, 5.601, 8.796], [0.872, 1.226, 13.578], [9.993, 3.36, 5.987], [0.022, 7.26, 10.118], [1.974, 1.038, 11.188], [3.708, 4.437, 5.699], [0.55, 9.671, 9.609], [3.584, 1.677, 6.308], [1.387, 6.838, 16.284], [7.146, 3.866, 5.893], [9.838, 1.631, 11.41], [2.612, 8.175, 9.853], [8.593, 0.069, 9.711], [4.979, 6.616, 14.323], [5.812, 2.971, 5.663], [0.895, 0.289, 22.137], [0.751, 6.717, 25.722], [7.755, 6.716, 25.715], [4.254, 0.098, 24.245], [6.003, 2.762, 25.345], [7.754, 0.1, 24.246], [6.004, 4.233, 23.953], [9.506, 6.761, 23.76], [9.503, 2.762, 25.352], [7.205, 2.83, 21.903], [1.481, 8.89, 16.705], [9.836, 5.825, 19.4], [1.064, 1.717, 18.725], [6.005, 6.76, 23.76], [9.504, 4.233, 23.961], [2.606, 1.447, 21.616], [2.71, 9.661, 15.148], [4.355, 5.516, 22.147], [0.651, 9.394, 20.603], [7.754, 5.348, 24.242], [7.75, 3.91, 25.773], [1.648, 2.665, 20.459], [0.754, 5.35, 24.248], [3.852, 9.396, 19.256], [4.527, 2.686, 21.322], [4.772, 7.742, 20.356], [7.129, 10.267, 18.656], [9.051, 7.776, 19.053], [4.263, 0.168, 22.143], [7.58, 6.55, 18.235], [2.5, 1.513, 23.763], [2.503, 9.486, 23.961], [8.994, 1.764, 21.32], [7.699, 8.825, 20.047], [2.897, 5.69, 19.529], [0.752, 0.1, 24.248], [6.006, 1.51, 23.762], [5.878, 4.287, 21.56], [2.5, 6.764, 23.764], [7.673, 0.161, 22.136], [4.254, 5.348, 24.244], [6.802, 0.791, 16.987], [4.255, 6.715, 25.718], [2.308, 0.239, 19.884], [9.503, 9.484, 23.956], [4.254, 3.908, 25.771], [2.32, 8.347, 20.844], [6.004, 9.482, 23.956], [5.975, 1.202, 21.536], [3.112, 8.169, 17.866], [9.446, 3.659, 20.905], [0.753, 1.467, 25.723], [7.611, 5.655, 21.992], [9.651, 5.641, 21.399], [2.504, 2.762, 25.348], [0.404, 8.627, 18.656], [7.752, 9.158, 25.773], [0.75, 9.16, 25.773], [3.767, 0.26, 17.669], [5.391, 0.281, 19.801], [2.761, 6.459, 21.306], [2.502, 8.012, 25.349], [4.254, 9.157, 25.772], [0.754, 3.91, 25.775], [2.469, 2.874, 17.766], [7.754, 1.467, 25.722], [5.966, 4.676, 19.694], [4.253, 1.466, 25.717], [2.504, 4.234, 23.959], [9.503, 1.513, 23.766], [6.004, 8.01, 25.345], [9.503, 8.011, 25.346], [4.527, 1.957, 15.661], [8.853, 2.614, 15.648], [0.876, 6.927, 13.914], [3.453, 9.23, 12.8], [4.717, 2.325, 18.101], [2.261, 1.737, 15.438], [10.091, 0.688, 19.914], [9.872, 7.831, 21.027], [5.484, 7.123, 15.828], [7.505, 9.475, 12.328], [8.037, 4.144, 18.591], [5.115, 6.534, 18.207], [3.465, 7.138, 13.97], [1.347, 5.246, 17.882], [6.474, 8.054, 21.78], [7.138, 1.389, 11.38], [0.868, 0.479, 17.036], [9.276, 5.059, 16.521], [8.48, 9.108, 17.547], [1.018, 5.554, 22.034], [5.67, 8.919, 18.081], [10.232, 3.094, 17.856], [5.396, 5.083, 14.166], [8.188, 7.155, 15.991], [7.574, 1.536, 19.814], [5.086, 9.828, 15.954], [0.364, 4.71, 10.006], [6.219, 3.882, 17.146], [8.989, 0.226, 15.532], [6.392, 3.127, 14.968]]}, "structure_after_r2SCAN": {"cell_angstrom": [10.5, 10.5, 31.0], "elements": "Si Si Si Si O Si O O O O O O O O Si O Si O O O O Si Si O Si O Si Si O Si O Si O O Si O O Si Si O Si O O O Si O Si O O O O O O O O Si O O O Si O O O O O O Si O O O Si O O O O Hf Hf Hf O O Hf O Hf O Hf O O Hf O O Hf Hf O O Hf Hf O O Hf Hf O O O O Hf O O Hf O Hf O O Hf O O O O O O O Hf O O O O Hf Hf O O O O O Hf Hf O O O O O O O O Hf Hf O O La La La La O O O O La La O La La O O O O O O O O La O La O O La La", "tags": "101101010100101010011001100100000010100100011100110111110010110101011110122222222111122111122121111111221112212121212212111211212211122212122222111111111111111111111111111111", "positions_angstrom": [[6.748, 0.816, 12.581], [0.029, 0.477, 6.216], [0.792, 1.874, 12.059], [3.017, 1.301, 9.974], [0.359, 4.674, 5.576], [8.505, 1.554, 10.454], [9.82, 3.483, 7.598], [5.202, 0.589, 12.998], [0.684, 6.24, 7.786], [7.47, 1.609, 13.798], [0.181, 1.954, 5.564], [3.672, 9.9, 7.868], [2.878, 4.658, 10.041], [10.15, 7.222, 5.587], [4.213, 3.985, 9.468], [7.643, 7.976, 5.665], [10.355, 6.009, 9.155], [6.54, 6.491, 7.463], [8.519, 3.264, 5.296], [3.883, 10.362, 10.225], [1.314, 8.709, 12.037], [5.299, 6.483, 8.475], [2.772, 0.63, 7.266], [1.715, 5.917, 12.079], [7.278, 8.693, 13.289], [7.267, 3.893, 7.518], [9.726, 9.904, 8.736], [10.297, 4.254, 15.919], [4.418, 3.445, 7.967], [9.18, 8.419, 6.092], [9.658, 9.838, 5.416], [4.358, 3.107, 6.396], [4.987, 6.878, 5.385], [2.139, 1.494, 8.494], [1.614, 4.713, 11.07], [1.559, 10.446, 6.424], [7.428, 9.561, 14.708], [0.732, 6.16, 6.156], [6.57, 6.749, 5.875], [5.088, 7.99, 9.154], [3.713, 6.039, 6.047], [9.44, 8.628, 7.711], [3.912, 6.239, 7.651], [4.099, 2.495, 10.221], [3.831, 9.03, 9.221], [1.197, 4.542, 15.163], [8.556, 4.02, 8.473], [9.779, 0.637, 7.66], [1.368, 3.382, 11.969], [10.652, 9.179, 15.291], [2.232, 6.563, 5.654], [8.331, 7.505, 13.455], [5.336, 5.219, 9.546], [5.716, 8.172, 13.15], [8.434, 2.96, 9.658], [1.114, 8.425, 10.477], [7.074, 5.351, 5.225], [8.817, 5.601, 8.796], [0.845, 1.397, 13.585], [9.993, 3.36, 5.987], [0.009, 7.298, 10.108], [1.978, 1.083, 11.205], [3.708, 4.437, 5.699], [0.556, 9.698, 9.603], [3.584, 1.677, 6.308], [1.743, 7.424, 16.35], [7.146, 3.866, 5.893], [9.827, 1.652, 11.414], [2.586, 8.155, 9.776], [8.59, 0.097, 9.698], [5.033, 7.069, 14.241], [5.812, 2.971, 5.663], [1.304, 1.258, 21.886], [1.208, 7.711, 25.472], [8.211, 7.71, 25.465], [4.711, 1.092, 23.994], [6.46, 3.756, 25.095], [8.21, 1.093, 23.996], [6.46, 5.227, 23.702], [9.962, 7.755, 23.509], [9.959, 3.756, 25.101], [7.653, 3.756, 21.608], [1.803, 9.508, 16.523], [10.238, 6.696, 19.152], [1.482, 2.394, 18.397], [6.461, 7.754, 23.509], [9.961, 5.227, 23.71], [3.021, 2.381, 21.328], [3.02, 10.308, 15.012], [4.817, 6.455, 21.921], [1.012, 10.27, 20.408], [8.211, 6.341, 23.992], [8.206, 4.904, 25.522], [2.109, 3.54, 20.068], [1.211, 6.343, 23.997], [4.224, 10.269, 19.022], [4.965, 3.619, 21.059], [5.104, 8.63, 20.211], [7.506, 11.144, 18.366], [9.433, 8.658, 18.79], [4.693, 1.121, 21.894], [7.992, 7.39, 17.986], [2.957, 2.507, 23.512], [2.959, 10.48, 23.711], [9.423, 2.669, 21.047], [8.102, 9.715, 19.79], [3.355, 6.54, 19.346], [1.208, 1.094, 23.997], [6.462, 2.504, 23.512], [6.323, 5.218, 21.326], [2.956, 7.758, 23.514], [8.107, 1.107, 21.886], [4.71, 6.342, 23.993], [7.081, 1.662, 16.743], [4.712, 7.708, 25.467], [2.69, 1.101, 19.661], [9.959, 10.478, 23.706], [4.711, 4.901, 25.52], [2.687, 9.266, 20.633], [6.461, 10.476, 23.705], [6.401, 2.14, 21.246], [3.477, 9.028, 17.681], [9.914, 4.548, 20.641], [1.21, 2.461, 25.472], [8.062, 6.574, 21.76], [10.09, 6.539, 21.154], [2.96, 3.755, 25.097], [0.786, 9.526, 18.464], [8.209, 10.152, 25.522], [1.207, 10.153, 25.523], [4.08, 1.129, 17.461], [5.788, 1.163, 19.554], [3.242, 7.412, 21.072], [2.959, 9.006, 25.099], [4.711, 10.15, 25.521], [1.21, 4.904, 25.525], [2.788, 3.63, 17.385], [8.21, 2.461, 25.471], [6.403, 5.581, 19.46], [4.709, 2.459, 25.466], [2.96, 5.228, 23.708], [9.96, 2.507, 23.515], [6.46, 9.004, 25.095], [9.959, 9.005, 25.095], [4.84, 2.693, 15.39], [9.281, 3.214, 15.264], [1.206, 6.896, 14.019], [3.4, 9.616, 12.792], [5.092, 3.158, 17.844], [2.595, 2.434, 15.158], [10.49, 1.548, 19.65], [10.246, 8.706, 20.784], [5.577, 7.607, 15.69], [7.459, 9.866, 12.199], [8.424, 4.967, 18.35], [5.486, 7.381, 18.004], [3.464, 7.477, 13.965], [1.726, 5.831, 17.899], [6.869, 9.04, 21.534], [7.08, 1.639, 11.224], [1.227, 1.184, 16.734], [9.577, 5.7, 16.15], [8.868, 9.997, 17.291], [1.462, 6.509, 21.79], [6.037, 9.77, 17.866], [10.594, 3.792, 17.524], [5.445, 5.559, 13.972], [8.62, 7.853, 15.756], [7.979, 2.437, 19.532], [5.404, 10.683, 15.694], [0.369, 4.759, 10.029], [6.641, 4.627, 16.891], [9.366, 0.822, 15.141], [6.763, 3.801, 14.734]]}, "run_times": ["melt and quench of 2 cells with the learned potential PET-MAD, 64 runs (174 atoms): 2,395 to 6,739 s each on 4 vCPUs (AMD EPYC, Intel Xeon).", "r²SCAN relaxation, 128 runs (174 atoms): 139 to 1,175 s each on 16 vCPUs (AMD EPYC, Intel Xeon).", "HSE06 single point, 4 runs (174 atoms): 492 to 1,382 s each on 16 vCPUs (AMD EPYC, Intel Xeon)."]}